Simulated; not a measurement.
{"formula": "Pt3Ga2Sn", "space_group": "P2_1/m", "property": "orbital make-up of the electronic states", "method": {"name": "r²SCAN, with Löwdin's projections of the states", "program": "our DFT code", "known_error": "In our tests on 61 crystals, our DFT code and VASP agreed within 0.05 eV on a centre and 1 point on a share nine times in ten, but another choice of orbitals often changes a share by 10 to 60% of itself, and typically moves a centre by 0.1 eV, or by 0.3 for an early metal's d and 0.7 for a metal's p."}, "notes": ["Our DFT code projects the states on free atoms' orbitals, made orthogonal by Löwdin's method, and our own script averages over energy, so counts and shares are approximate.", "A shell's centre is the mean energy of the middle 80% of its filled states, over all its element's atoms, and its marks are the means around their 10% and 90% points. Its count includes its share of the bonds, so a formally empty shell has one too.", "Energies are from the Fermi level, and states are counted down to −12 eV, or −17 for Ga 4s, Ga 4p, Sn 5s and Sn 5p. A shell may have gaps between its marks, so its centre is a mean and needn't be a level. Weight in a distant band can pull a mark far out, and the centre too.", "Densities of states are of both spins, and are converged to about 5%, except beside narrow peaks and in dips. Those at the Fermi level are averaged over about 0.1 eV, so beside a steep edge they take in its tail.", "The rest of the states lies in shells that aren't named, such as most elements' outer s, or in no orbital, as between the atoms. Most metals' empty p shells aren't projected on, so their neighbours' counts and shares take in part of that weight.", "These states are calculated without spin–orbit coupling, which would split Pt 5d and Sn 5p."], "structure": {"cell": {"a": 6.434, "b": 4.085, "c": 8.288, "beta": 93.32}, "sites": [["Pt", "2e", 0.1798, 0.25, 0.1835], ["Pt", "2e", 0.2003, 0.25, 0.8417], ["Pt", "2e", 0.2657, 0.25, 0.5129], ["Ga", "2e", 0.8074, 0.25, 0.9837], ["Ga", "2e", 0.9019, 0.25, 0.6245], ["Sn", "2e", 0.5762, 0.25, 0.2911]], "relaxed_in": "r²SCAN", "starting_structure": "a calculated one from the Alexandria database"}, "values": {"filled_shells": {"Pt 5d": {"electrons_per_atom": 9.0, "centre_eV": -3.74, "lower_mark_eV": -5.9, "upper_mark_eV": -2.0}, "Ga 4s": {"electrons_per_atom": 1.2, "centre_eV": -7.0, "lower_mark_eV": -9.8, "upper_mark_eV": -1.7}, "Ga 4p": {"electrons_per_atom": 2.1, "centre_eV": -4.3, "lower_mark_eV": -8.6, "upper_mark_eV": -0.7}, "Sn 5s": {"electrons_per_atom": 1.4, "centre_eV": -7.77, "lower_mark_eV": -10.0, "upper_mark_eV": -2.1}, "Sn 5p": {"electrons_per_atom": 2.4, "centre_eV": -3.82, "lower_mark_eV": -7.1, "upper_mark_eV": -0.7}}, "states_at_the_fermi_level_per_eV_per_atom": 0.27, "mean_states_per_eV_per_atom_in_ranges_from_the_fermi_level": {"−1.5 to 0 eV": 0.33, "−0.3 to 0 eV": 0.28, "0 to 0.3 eV": 0.25, "0 to 1.5 eV": 0.32}, "shares_at_the_fermi_level_percent": {"Pt 5d": 31, "Ga 4p": 28, "Sn 5p": 22, "Ga 4s": 6, "Sn 5s": 4, "the rest": 9}, "states_at_the_fermi_level_per_eV_per_atom_of_its_element": {"Pt 5d": 0.16, "Ga 4s": 0.046, "Ga 4p": 0.23, "Sn 5s": 0.066, "Sn 5p": 0.35}}, "ground_state": {"method": "r²SCAN", "program": "our DFT code", "energy_above_hull_meV_per_atom": 84, "magnetic_order": "none"}, "notes_on_the_results": {"notes": ["Within 1.5 eV of the Fermi level the density of states, per eV and atom and averaged over about 0.1 eV, is highest (0.44) at +0.95 eV. Within 1.5 eV of the Fermi level it is lowest (0.24) at +0.30 eV."]}, "run_times": {"this_property": ["Our DFT code, r²SCAN single point with density of states (12 atoms, 270 k-points, 1,280-point k-mesh for the density of states): 1.8 min on 16 vCPUs (Intel Xeon)."]}}